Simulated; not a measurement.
{"formula": "Ba4CaSn3O12", "space_group": "Im-3m", "property": "optical response and colour of a metal", "method": {"name": "r²SCAN", "program": "dft", "known_error": "In our tests on 21 metals, its reflectance near 633 nm missed the measured one by 4 percentage points in the median, but by 19 to 28 in copper, TiN and AuAl₂, and in an earlier test by 38 in VN."}, "notes": ["The spectrum is that of independent particles, without local fields or spin–orbit coupling. The free electrons' damping isn't calculated, but taken as 0.1 eV. The transitions between bands are smeared by 0.1 eV, and their lifetimes, which would smooth peaks and dips, are left out.", "A reflectance is a flat surface's at normal incidence, and the colour is that of its mirror reflection in daylight. They and ε are means over polarisations. The film is free-standing and has that mean ε, and the sunlight is AM1.5G. The sphere is far smaller than the wavelength, and a value for a range is a mean over photon energy.", "These are the figures of the magnetic order that is given, and can change much with that order. The plasma energy and colour can be far off if the moments are false.", "The lowest plasmon is taken as the first energy at which ε₁ rises through zero with an ε₂ under 2, or under 5 if that zero is sharp. The strongest peak of energy loss can lie far higher.", "The remaining notes are on the crystal's structure and ground state.", "r²SCAN can give a metal moments that are too large, or that the real one lacks, and can choose the wrong order."], "caution": "The crystal's structure or ground state is in some doubt; see the notes after the results.", "structure": {"cell": {"a": 8.435}, "sites": [["Ba", "8c", 0.25, 0.25, 0.25], ["Ca", "2a", 0, 0, 0], ["Sn", "6b", 0, 0.5, 0.5], ["O", "12d", 0.25, 0, 0.5], ["O", "12e", 0.2654, 0, 0]], "relaxed_in": "r²SCAN", "starting_structure": "a calculated one from the Alexandria database"}, "values": {"unscreened_plasma_energy_of_free_electrons_eV": 1.48, "lowest_plasmon_eV": 1.21, "interband_onset_eV": null, "width_of_clear_window_above_plasmon_eV": 4.26, "reflectance_percent": {"450 nm": 8, "550 nm": 6, "633 nm": 5, "650 nm": 4}, "permittivity_at_633_nm": {"ε1": 2.4, "ε2": 0.33}, "interband_ε2": {"0.5 eV": 6.4, "0.75 eV": 2.9, "1 eV": 2.0, "1.25 eV": 0.75, "1.5 eV": 0.7, "2 eV": 0.31, "3 eV": 0.1, "5 eV": 0.72}, "colour_CIELAB": {"L*": 29, "a*": 0, "b*": -9, "C*": 9}, "sunlight_absorbed_by_an_opaque_piece_percent": 84, "daylight_through_a_10_nm_film_percent": 97, "absorption_of_a_small_sphere_in_water_um2_per_um3": {"400 to 700 nm": 1.1, "700 to 1350 nm": 10}, "mean_interband_ε2_from_800_to_2500_nm": 2.1}, "ground_state": {"method": "r²SCAN", "program": "dft", "energy_above_hull_meV_per_atom": 83, "magnetic_order": "ferromagnetic"}, "notes_on_the_results": {"notes": ["With the transitions between bands, the lowest plasmon lies at 1.21 eV, where the mean ε₁ rises through zero and ε₂, with the free electrons' part, is 0.96.", "The mean ε₂ of the transitions between bands is already over 1 at 0.3 eV, the lowest energy that is looked at, so no onset is given. But it falls under 1 higher up. Counting only energies below 5 eV, it stays there longest from 1.17 eV, and that stretch ends at 5.47 eV. It stays under 1 from the plasmon up to 5.47 eV, which is a clear window of 4.26 eV.", "Between 0.5 and 5 eV, a small sphere of it in water absorbs with its most prominent peak at 0.84 eV, where its cross-section for each volume is 29 μm² per μm³ and ε is −2.7 + 2.8i. The sphere's plasmon needs ε₁ near −3.5 and a small ε₂.", "The remaining notes are on the crystal's structure and ground state.", "The ground state's Fermi level lies about 0.3 eV below a gap of about 3.5 eV, with 2 holes between them for every 20 atoms. The crystal's carriers and moments are those of holes in its anions' p bands. A functional without exact exchange spreads such holes too far, and so can a hybrid on the same symmetric structure. A real crystal would probably trap them, on single anions or in bonds between two, and not be a magnetic metal."]}, "run_times": {"this_property": ["r²SCAN single point with independent-particle optics (20 atoms, 8×8×8 k-mesh, 199 bands, k·p interpolation between the k-points, spin-polarised): 96 s on 16 vCPUs (Intel Xeon)."]}}